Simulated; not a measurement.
{"formula": "CsKIn2Cl4", "space_group": "P2/m", "property": "relaxed structure and formation energy", "method": {"name": "r²SCAN+rVV10", "program": "dft"}, "notes": ["A learned potential took the relaxation's first steps, and DFT finished it. No distortion of lower symmetry was looked for, except any that an order of spins or orbitals brings, so the crystal may be unstable against one.", "The hull is built from a list of measured and predicted phases of these elements, in the same method. Most of those were relaxed by a learned potential and then loosely by DFT, which in a few left the potential's cell as it was.", "A label such as In1 counts that element's sites, in the structure's order.", "The formation energy is relative to bcc Cs, bcc K, fcc In and Cl₂ molecules.", "Our list of phases has no other structure of this formula, so none was compared.", "The gap of a halide in r²SCAN+rVV10 is typically 25 to 35% too narrow, by our tests."], "structure": {"cell": {"a": 7.868, "b": 4.582, "c": 7.999, "beta": 109.57}, "sites": [["Cs", "1a", 0, 0, 0], ["K", "1f", 0, 0.5, 0.5], ["In", "1e", 0.5, 0.5, 0], ["In", "1g", 0.5, 0, 0.5], ["Cl", "2m", 0.2525, 0, 0.7378], ["Cl", "2n", 0.2626, 0.5, 0.2692]], "relaxed_in": "r²SCAN+rVV10", "before_relaxation": {"source": "a calculated one from the Alexandria database", "space_group": "P2/m", "cell": {"a": 8.062, "b": 4.686, "c": 8.118, "beta": 109.65}, "sites": [["Cs", "1a", 0, 0, 0], ["K", "1f", 0, 0.5, 0.5], ["In", "1e", 0.5, 0.5, 0], ["In", "1g", 0.5, 0, 0.5], ["Cl", "2m", 0.2539, 0, 0.7404], ["Cl", "2n", 0.2628, 0.5, 0.2673]]}}, "values": {"formation_energy_eV_per_atom": -1.581, "energy_above_hull_meV_per_atom": 125, "cohesive_energy_eV_per_atom": 3.11, "band_gap_eV": 2.54, "gap_is_direct": false, "least_direct_gap_eV": 2.73, "density_g_per_cm3": 3.32, "volume_Å3_per_atom": 33.96, "magnetic_order": "none", "dimensions_of_bonding": 3, "is_polar": false, "nearest_neighbours_Å": {"In–Cl": 3.14, "K–Cl": 3.2, "Cs–Cl": 3.34}, "neighbours": {"Cs": "6 Cl at 3.34 Å [CsCl₆ octahedron, angles 87 to 93°]", "K": "6 Cl (2 at 3.20 and 4 at 3.21 Å) [KCl₆ octahedron]", "In1": "6 Cl (4 at 3.27 and 2 at 3.29 Å) [InCl₆ octahedron, angles 86 to 94°]", "In2": "6 Cl (4 at 3.14 and 2 at 3.15 Å) [InCl₆ octahedron, angles 86 to 94°]", "Cl1": "3 In (1 at 3.15 and 2 at 3.27 Å), 2 K at 3.21 Å and 1 Cs at 3.34 Å", "Cl2": "3 In (2 at 3.14 and 1 at 3.29 Å), 1 K at 3.20 Å and 2 Cs at 3.34 Å"}, "lowest_mixture_of_other_formulas": [{"formula": "Cs2KInCl6", "space_group": "Fm-3m", "share_of_atoms": 0.625, "formation_energy_eV_per_atom": -2.057, "structure_is_from": "the Materials Project"}, {"formula": "K3InCl6", "space_group": "P2_1/c", "share_of_atoms": 0.208, "formation_energy_eV_per_atom": -2.017, "structure_is_from": "the Materials Project"}, {"formula": "In", "share_of_atoms": 0.167}], "energy_above_that_mixture_meV_per_atom": 125}, "notes_on_the_results": {"notes": ["Through its 6 Cl, each In shares edges with 6 In. That count leaves out Cs and K.", "No moments survive from a start with parallel spins.", "The band gap is indirect, from the zone-boundary point k = (0, 0.5, 0.5) to the zone-boundary point k = (0.5, 0, 0). The least direct gap lies at the zone-boundary point k = (0.5, 0, 0). Here k is in the reciprocal axes of the conventional cell."], "on_the_method": {"known_error": "On compounds with a large volume per atom in our tests, it missed measured formation enthalpies by 0.06 eV per atom and volumes by 1.7% on average. Its competing phases and elements may have used any of our builds. Put on one zero, their energies agreed within 0.13 meV per atom in nine of ten, but about one magnetic run in fifty ended in another state."}}, "run_times": {"relaxation_and_ground_state": ["The learned potential PET-MAD, first guess at the structure, which DFT may not use (8 atoms): 18 s on 4 vCPUs (Intel Xeon).", "r²SCAN+rVV10 single point (8 atoms, 32 k-points, spin-polarised): 17 s on 4 vCPUs (Intel Xeon).", "r²SCAN+rVV10 relaxation (8 atoms, 32 k-points, 5 steps): 20 s on 4 vCPUs (Intel Xeon).", "r²SCAN+rVV10 relaxation (8 atoms, 128 k-points, 3 steps): 11 s on 16 vCPUs (Intel Xeon).", "r²SCAN+rVV10 single point with band energies (8 atoms, 32 k-points, bands at 100 k-points): 11 s on 16 vCPUs (Intel Xeon).", "r²SCAN+rVV10 single point with band energies (8 atoms, 32 k-points, bands at 53 k-points): 18 s on 4 vCPUs (Intel Xeon).", "Together these used 11 vCPU-minutes."]}}